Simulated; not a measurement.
{"material": "amorphous SiO₂/largely crystalline HfO₂ with an oxide layer of W", "family": "dipole layers between amorphous silica and largely crystalline hafnia", "design": {"dopant": "W", "codopant": null, "share": 50}, "added_cations_1e14_per_cm2": {"W": 7.26}, "method": "Learned potentials made this structure. NEP89 quenched the two films, and PET-MAD relaxed them, and then, with every mass set to 25 u, melted the middle of the stack at 5000 K, held it at 3200 K for 4.5 ps, cooled it to 1400 K in 9 ps and then to 100 K, and relaxed it. r²SCAN at 500 eV (PAW, Γ point, dipole correction) then relaxed it for up to 12 steps, towards 0.12 eV/Å. Atoms tagged 0 stayed where the potentials put them, and those tagged 2 moved as one body. The undoped stacks' and crystalline oxides' values were calculated beforehand in the DFT code, with the same PAW files. A threshold shift is the vacuum step of a blank, which is the same stack with a layer of HfO₂, less this stack's.", "check_against_measurements": "This method missed its check: for six elements, differences between mean shifts were 0.32 V off, where 0.25 was allowed and predicting no change gives 0.44. That supports a large change's direction, and not its size. The other quantities are unchecked. No measured shift was compared for W.", "limits": "There is no silicon channel, gate metal or fixed charge, and the layer was put at the interface by hand. The potentials have no explicit long-range electrostatics. PET-MAD's energies favour large dipoles more than r²SCAN's do, so it probably exaggerates differences between layers. The slab's free faces can set its gap. The melt's height is fixed by an assumed volume for each oxide, which the added thickness mostly repeats.", "note": "This is one small glass. Its step scatters from glass to glass by 0.6 to 1.2 V, depending on the layer, so only the mean of many is a prediction. A state's shares are as the DFT code divides it among the atoms, and another division would give other shares.", "zero_of_the_shifts": "The blank only adds HfO₂ to HfO₂, which should shift nothing, yet its vacuum step lies 0.26 ± 0.05 V from that of the stack with no layer, for an unknown cause. So the zero of these shifts is unsure by about that much, and those from the blank were mostly more negative than the measured ones. This layer's mean shift is negative from the blank and positive from the stack with no layer, so the calculation doesn't show which way it moves a threshold.", "threshold_shift_of_all_cells_V": {"mean": -0.239, "standard_error": 0.08, "cells": 127, "mean_from_the_stack_with_no_layer": 0.022}, "r2SCAN": {"vacuum_step_hafnia_less_silica_eV": -1.957, "slab_gap_eV": 2.825, "highest_filled_state_shares": {"O": 0.95, "Si": 0.03, "Hf": 0.01, "W": 0.0}, "lowest_empty_state_shares": {"O": 0.39, "Si": 0.0, "Hf": 0.03, "W": 0.58}, "threshold_shift_V": 0.562, "largest_force_left_eV_per_angstrom": 0.083, "dopants": {"W": {"effective_coordination_number": 4.14, "oxygen_bond_angstrom": 1.802, "share_of_its_oxygens_on_Si": 0.03, "share_of_its_oxygens_on_Hf": 0.68}}, "Si_O_Si_bridges": 46, "oxygens_on_one_Si": 4, "O_O_bonds": 0}, "structure_from_the_learned_potentials": {"cell_angstrom": [10.5, 10.5, 31.0], "elements": "O O Si O Si O O O O O Si Si O O O O O O O Si O O Si O O O O O Si O O O O Si O Si O Si O O Si O O O Si O O O Si O Si Si Si Si Si O O O O O O O O O Si Si Si Si O Si O Si O O O Hf O O O O O O O Hf Hf O O O O O Hf Hf O O O O O O Hf Hf O O Hf O Hf O O Hf Hf O Hf Hf O O Hf O Hf O O Hf O O O O O O Hf O Hf O O Hf O O O Hf O Hf Hf O O Hf Hf O W O O O O O O O O W O O O W O W O O W O O O O O O O O W W O O W", "tags": "11101100100001111100010011001010101110101001101101000000001100000111111121221212111222211121221111211111122112211222122221212222112211121122211211111111111111111111111111111111", "positions_angstrom": [[1.494, 3.761, 11.993], [10.149, 4.354, 9.519], [2.221, 0.455, 9.636], [2.556, 7.418, 8.813], [1.387, 2.18, 12.149], [5.778, 4.62, 13.848], [2.048, 0.667, 7.986], [3.734, 3.728, 6.052], [1.444, 9.589, 9.929], [0.396, 8.59, 7.768], [4.088, 7.032, 8.463], [5.14, 9.681, 6.934], [4.251, 5.845, 7.375], [2.435, 1.741, 13.27], [4.708, 8.594, 11.75], [9.104, 1.834, 10.697], [0.13, 7.518, 10.046], [1.122, 6.254, 11.987], [7.866, 5.01, 7.664], [4.957, 4.532, 6.737], [5.914, 10.472, 8.135], [8.299, 10.43, 9.266], [1.022, 4.642, 8.626], [4.654, 8.32, 7.673], [6.522, 1.464, 10.416], [6.662, 8.634, 10.267], [7.579, 8.41, 7.964], [7.849, 2.363, 8.403], [8.995, 2.364, 12.214], [9.134, 9.117, 5.892], [10.4, 1.811, 12.802], [1.551, 3.405, 7.714], [7.478, 4.276, 10.016], [1.189, 8.236, 9.117], [5.099, 0.752, 12.391], [10.259, 6.992, 11.506], [6.04, 6.279, 11.896], [7.139, 3.821, 8.483], [3.624, 5.322, 12.072], [9.204, 5.132, 5.52], [2.14, 5.105, 11.442], [6.347, 9.361, 5.858], [3.873, 10.435, 6.261], [2.127, 5.015, 9.784], [5.643, 7.56, 10.954], [7.524, 7.031, 5.777], [9.148, 3.961, 12.059], [1.594, 1.597, 10.616], [2.306, 0.413, 6.402], [3.726, 0.158, 10.233], [7.704, 5.474, 6.115], [7.001, 9.549, 8.958], [0.225, 5.644, 5.908], [2.143, 3.384, 6.172], [7.676, 8.526, 6.339], [5.615, 3.677, 7.954], [6.231, 4.824, 5.708], [2.024, 1.841, 5.669], [4.913, 6.721, 9.772], [7.428, 2.221, 12.778], [0.423, 7.21, 5.452], [0.58, 5.734, 7.502], [1.295, 9.807, 5.737], [1.266, 4.502, 5.344], [0.193, 8.676, 6.177], [5.194, 4.929, 12.361], [8.954, 4.665, 10.601], [7.96, 1.425, 9.682], [8.927, 6.182, 11.1], [6.037, 1.974, 11.865], [5.326, 3.425, 11.683], [4.085, 10.1, 11.752], [9.159, 6.953, 23.822], [0.416, 6.049, 15.565], [7.41, 9.706, 25.595], [5.662, 8.417, 25.216], [8.885, 0.413, 19.87], [2.164, 4.433, 23.632], [5.25, 8.141, 20.642], [3.914, 2.023, 25.654], [1.507, 2.806, 20.458], [2.057, 10.329, 19.485], [6.591, 9.662, 16.647], [9.166, 3.174, 25.22], [0.411, 0.589, 24.121], [5.668, 4.425, 23.635], [0.415, 2.023, 25.649], [9.014, 6.147, 20.22], [0.011, 8.406, 21.068], [5.469, 3.77, 16.568], [9.16, 8.418, 25.214], [7.156, 7.058, 20.414], [3.907, 9.707, 25.59], [7.411, 7.265, 25.642], [3.993, 3.07, 21.894], [0.435, 0.34, 22.029], [3.972, 5.68, 21.897], [0.181, 5.214, 18.438], [7.411, 5.834, 24.116], [9.192, 9.813, 21.556], [4.612, 1.29, 17.432], [0.876, 1.455, 15.318], [2.241, 0.109, 14.384], [3.868, 10.48, 21.912], [2.033, 9.697, 21.468], [3.909, 7.267, 25.642], [3.911, 4.462, 25.587], [2.37, 4.134, 21.571], [5.781, 9.874, 21.497], [0.407, 9.708, 25.586], [3.91, 5.836, 24.116], [3.928, 6.709, 19.907], [4.902, 3.347, 19.466], [7.416, 2.021, 25.656], [3.912, 0.589, 24.128], [0.413, 4.464, 25.583], [6.865, 3.616, 15.134], [5.665, 9.676, 23.637], [2.162, 6.955, 23.818], [5.666, 3.171, 25.222], [2.164, 1.703, 23.833], [0.614, 9.451, 14.268], [5.661, 6.949, 23.825], [2.402, 7.87, 20.713], [2.159, 9.679, 23.632], [9.164, 4.428, 23.632], [2.164, 3.175, 25.218], [5.665, 1.7, 23.84], [0.574, 6.68, 20.092], [7.235, 3.116, 21.122], [9.162, 1.704, 23.836], [7.413, 0.586, 24.129], [9.394, 3.161, 19.993], [7.558, 8.557, 21.622], [6.153, 6.79, 16.655], [2.16, 8.419, 25.211], [0.39, 5.344, 21.861], [5.515, 4.222, 21.484], [0.411, 5.838, 24.11], [7.416, 4.462, 25.59], [9.156, 9.678, 23.635], [9.002, 4.504, 21.433], [0.599, 3.137, 18.757], [0.412, 7.268, 25.638], [7.629, 1.715, 19.838], [7.465, 0.525, 22.074], [2.522, 3.165, 17.766], [7.313, 5.573, 22.015], [3.68, 8.192, 18.299], [7.535, 2.201, 18.19], [8.892, 6.837, 17.317], [2.808, 9.815, 12.68], [2.035, 9.849, 16.591], [9.871, 1.473, 16.204], [5.742, 5.691, 19.986], [9.704, 7.942, 12.699], [7.32, 8.212, 18.742], [9.349, 9.097, 14.115], [6.128, 0.684, 19.935], [7.407, 7.885, 16.94], [8.284, 4.892, 15.747], [4.13, 10.18, 15.135], [5.386, 0.433, 16.132], [6.056, 1.673, 15.082], [10.401, 1.389, 17.962], [2.245, 5.456, 20.003], [10.332, 3.51, 16.7], [8.474, 10.293, 13.282], [8.537, 2.332, 15.321], [0.835, 7.907, 18.374], [3.963, 5.5, 18.085], [4.216, 3.767, 17.903], [2.152, 9.098, 18.165], [9.331, 10.277, 15.894], [8.176, 8.098, 15.152], [9.85, 5.305, 16.661]]}, "structure_after_r2SCAN": {"cell_angstrom": [10.5, 10.5, 31.0], "elements": "O O Si O Si O O O O O Si Si O O O O O O O Si O O Si O O O O O Si O O O O Si O Si O Si O O Si O O O Si O O O Si O Si Si Si Si Si O O O O O O O O O Si Si Si Si O Si O Si O O O Hf O O O O O O O Hf Hf O O O O O Hf Hf O O O O O O Hf Hf O O Hf O Hf O O Hf Hf O Hf Hf O O Hf O Hf O O Hf O O O O O O Hf O Hf O O Hf O O O Hf O Hf Hf O O Hf Hf O W O O O O O O O O W O O O W O W O O W O O O O O O O O W W O O W", "tags": "11101100100001111100010011001010101110101001101101000000001100000111111121221212111222211121221111211111122112211222122221212222112211121122211211111111111111111111111111111111", "positions_angstrom": [[1.477, 3.802, 11.955], [10.159, 4.366, 9.534], [2.22, 0.456, 9.631], [2.556, 7.418, 8.813], [1.393, 2.223, 12.105], [5.784, 4.703, 13.867], [2.048, 0.667, 7.986], [3.734, 3.728, 6.052], [1.442, 9.591, 9.932], [0.396, 8.59, 7.768], [4.088, 7.032, 8.463], [5.14, 9.681, 6.934], [4.251, 5.845, 7.375], [2.471, 1.82, 13.219], [4.699, 8.611, 11.766], [9.119, 1.842, 10.678], [0.135, 7.52, 10.057], [1.17, 6.289, 11.988], [7.866, 5.01, 7.664], [4.957, 4.532, 6.737], [5.914, 10.472, 8.135], [8.298, 10.428, 9.269], [1.022, 4.642, 8.626], [4.654, 8.32, 7.673], [6.524, 1.475, 10.412], [6.655, 8.652, 10.275], [7.579, 8.41, 7.964], [7.849, 2.363, 8.403], [9.002, 2.356, 12.201], [9.134, 9.117, 5.892], [10.426, 1.838, 12.782], [1.551, 3.405, 7.714], [7.484, 4.301, 10.011], [1.189, 8.236, 9.117], [5.109, 0.763, 12.402], [10.29, 7.002, 11.525], [6.058, 6.305, 11.894], [7.139, 3.821, 8.483], [3.65, 5.32, 12.052], [9.204, 5.132, 5.52], [2.165, 5.13, 11.419], [6.347, 9.361, 5.858], [3.873, 10.435, 6.261], [2.143, 5.03, 9.765], [5.634, 7.582, 10.96], [7.524, 7.031, 5.777], [9.126, 3.955, 12.058], [1.592, 1.613, 10.59], [2.306, 0.413, 6.402], [3.715, 0.159, 10.253], [7.704, 5.474, 6.115], [7.001, 9.549, 8.958], [0.225, 5.644, 5.908], [2.143, 3.384, 6.172], [7.676, 8.526, 6.339], [5.615, 3.677, 7.954], [6.231, 4.824, 5.708], [2.024, 1.841, 5.669], [4.907, 6.742, 9.78], [7.456, 2.162, 12.762], [0.423, 7.21, 5.452], [0.58, 5.734, 7.502], [1.295, 9.807, 5.737], [1.266, 4.502, 5.344], [0.193, 8.676, 6.177], [5.22, 4.953, 12.356], [8.958, 4.679, 10.61], [7.964, 1.424, 9.68], [8.954, 6.189, 11.147], [6.066, 1.971, 11.874], [5.374, 3.437, 11.725], [4.083, 10.12, 11.772], [9.038, 7.264, 23.873], [0.347, 6.309, 15.542], [7.288, 10.017, 25.647], [5.541, 8.728, 25.267], [8.756, 0.742, 19.902], [2.042, 4.745, 23.683], [5.152, 8.472, 20.689], [3.792, 2.334, 25.706], [1.322, 3.168, 20.542], [1.983, 10.676, 19.526], [6.572, 9.905, 16.735], [9.044, 3.486, 25.271], [0.29, 0.901, 24.173], [5.546, 4.736, 23.686], [0.294, 2.335, 25.7], [8.893, 6.421, 20.252], [-0.143, 8.73, 21.065], [5.37, 4.0, 16.619], [9.039, 8.729, 25.266], [7.046, 7.374, 20.487], [3.785, 10.019, 25.641], [7.289, 7.577, 25.694], [3.845, 3.422, 21.904], [0.315, 0.66, 22.08], [3.856, 6.017, 21.958], [0.101, 5.465, 18.483], [7.29, 6.146, 24.167], [9.077, 10.148, 21.593], [4.544, 1.496, 17.464], [0.91, 1.671, 15.302], [2.252, 0.245, 14.382], [3.755, 10.809, 21.973], [1.93, 10.048, 21.506], [3.787, 7.579, 25.693], [3.79, 4.774, 25.639], [2.222, 4.497, 21.614], [5.668, 10.204, 21.54], [0.286, 10.02, 25.638], [3.788, 6.148, 24.167], [3.825, 7.039, 19.966], [4.888, 3.62, 19.51], [7.294, 2.332, 25.708], [3.791, 0.901, 24.179], [0.292, 4.775, 25.634], [6.828, 3.828, 15.248], [5.544, 9.987, 23.688], [2.041, 7.267, 23.869], [5.544, 3.483, 25.274], [2.043, 2.015, 23.885], [0.628, 9.582, 14.313], [5.54, 7.261, 23.877], [2.288, 8.231, 20.763], [2.038, 9.991, 23.683], [9.042, 4.74, 23.684], [2.043, 3.486, 25.269], [5.543, 2.012, 23.892], [0.429, 7.004, 20.108], [7.121, 3.441, 21.186], [9.041, 2.015, 23.887], [7.292, 0.898, 24.18], [9.246, 3.448, 20.01], [7.442, 8.892, 21.671], [6.176, 7.01, 16.673], [2.039, 8.731, 25.262], [0.261, 5.677, 21.912], [5.394, 4.537, 21.534], [0.289, 6.15, 24.161], [7.295, 4.773, 25.642], [9.034, 9.99, 23.687], [8.882, 4.799, 21.463], [0.492, 3.39, 18.78], [0.29, 7.579, 25.689], [7.51, 2.056, 19.865], [7.352, 0.851, 22.126], [2.451, 3.408, 17.9], [7.209, 5.887, 22.071], [3.61, 8.483, 18.363], [7.402, 2.524, 18.212], [8.904, 7.119, 17.361], [2.816, 9.859, 12.729], [2.011, 10.098, 16.642], [9.883, 1.704, 16.158], [5.621, 6.011, 20.062], [9.768, 7.95, 12.75], [7.274, 8.438, 18.786], [9.388, 9.185, 14.081], [6.014, 1.008, 19.985], [7.404, 8.128, 16.978], [8.231, 5.139, 15.847], [4.126, 10.369, 15.169], [5.351, 0.647, 16.185], [6.059, 1.882, 15.152], [10.319, 1.634, 17.941], [2.131, 5.824, 20.056], [10.344, 3.771, 16.695], [8.59, 10.346, 13.136], [8.548, 2.603, 15.302], [0.752, 8.22, 18.416], [3.891, 5.764, 18.167], [4.144, 4.038, 17.975], [2.087, 9.402, 18.239], [9.325, 10.531, 15.814], [8.142, 8.337, 15.17], [9.825, 5.555, 16.675]]}, "run_times": ["melt and quench of 2 cells with the learned potential PET-MAD, 64 runs (176 atoms): 2,266 to 5,828 s each on 4 vCPUs (AMD EPYC, Intel Xeon).", "r²SCAN relaxation, 126 runs (176 atoms): 113 to 816 s each on 16 vCPUs (AMD EPYC, Intel Xeon).", "HSE06 single point, 4 runs (176 atoms): 574 to 992 s each on 16 vCPUs (AMD EPYC, Intel Xeon).", "r²SCAN relaxation (176 atoms): 554 s on 16 vCPUs (AMD EPYC)."]}